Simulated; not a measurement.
{"series": "on bare Al(111): MoCl₅ loses one Cl after another, the first as it arrives from the gas", "what_changes": "the number of ligands already lost", "about": "These values are gathered from the members' own records, and the series may have further members that aren't given here. A pair of members is compared in the methods that have both. The methods disagree on it if two put it in opposite orders, each by more than any stated margin, and it's otherwise too close to tell if one is within that margin. Signs are counted likewise. A percentage is null where the mean size is within the margin. Agreement between methods doesn't show that they're right.", "quantities": [{"quantity": "the reaction energy, in eV", "methods_and_checks": [{"for": ["0"], "about": "Plane-wave PAW DFT on slabs in the DFT code, with no zero-point terms. A learned potential proposed the structures, r²SCAN+rVV10 converged them, and any other method is a single point on those. This sort of step missed our check against measurements. Against 10 barriers from the gas to the dissociation of H₂, CH₄ and NH₃ on elemental metals, derived from experiments, r²SCAN+rVV10 was off by 0.34 eV on average (55% of their mean size), and too low in 9. Of 24 differences over 0.3 eV between those cases, r²SCAN+rVV10 had the right sign in 24, and was off by 0.26 eV (35%) on average. Most of the references are for a rigid face, where ours relaxes. That of H₂ on Ru is on the way in from the gas, where ours is a later saddle. No precursor was checked. RPBE has no dispersion term, so can put a state that dispersion binds, as it does a large adsorbed molecule, far too high. The methods' agreement is therefore also counted without it."}, {"for": ["1"], "about": "Plane-wave PAW DFT on slabs in the DFT code, with no zero-point terms. A learned potential proposed the structures, r²SCAN+rVV10 converged them, and any other method is a single point on those. This sort of step hasn't been checked against measurements. Where 17 of our saddles' energies from the gas were set against experiments, mostly for small molecules on silicon and metals, r²SCAN+rVV10 was off by 0.38 eV on average (70% of their mean size), and too low in 16. On the same structures the error was 0.30 eV (55%) in rev-vdW-DF2, 0.28 eV (51%) in RPBE. RPBE has no dispersion term, so can put a state that dispersion binds, as it does a large adsorbed molecule, far too high. The methods' agreement is therefore also counted without it."}], "members": [{"member": "0", "r²SCAN+rVV10": -4.26, "rev-vdW-DF2": -4.17, "RPBE": -2.68}, {"member": "1", "note": "Its own record lists a doubt.", "r²SCAN+rVV10": 0.17, "rev-vdW-DF2": -0.49, "RPBE": -0.3}], "agreement": {"margin": 0.03, "all methods but RPBE": {"on_each_member's_sign": {"agree": 1, "disagree": 1}, "on_each_pair's_order": {"agree": 1, "disagree": 0}}, "all methods": {"on_each_member's_sign": {"agree": 1, "disagree": 1}, "on_each_pair's_order": {"agree": 1, "disagree": 0}}, "rev-vdW-DF2 against r²SCAN+rVV10": {"on_each_member's_sign": {"agree": 1, "disagree": 1}, "on_each_pair's_order": {"agree": 1, "disagree": 0}, "mean_difference": -0.285, "mean_absolute_difference_as_percent_of_the_mean_size": 16.9, "mean_absolute_difference_in_changes_between_members_as_percent_of_their_mean_size": 16.9}, "RPBE against r²SCAN+rVV10": {"on_each_member's_sign": {"agree": 1, "disagree": 1}, "on_each_pair's_order": {"agree": 1, "disagree": 0}, "mean_difference": 0.555, "mean_absolute_difference_as_percent_of_the_mean_size": 46.3, "mean_absolute_difference_in_changes_between_members_as_percent_of_their_mean_size": 46.3}}}]}